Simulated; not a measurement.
{"formula": "Ag2ScF6", "space_group": "Pnnm", "property": "magnetic ordering temperature, exchange couplings and magnons", "method": {"name": "r²SCAN linear response, with a classical Monte Carlo", "program": "The DFT code and UppASD 6.0.2"}, "notes": ["These values belong to the calculated collinear order, which may well not be the real one, and another order would have others.", "The spins are turned slightly, with all the electrons free to relax, and the energy is mapped on E = −Σ J e·e over pairs of unit vectors, so a positive J favours parallel spins.", "The Curie–Weiss temperature is much rougher than an ordering temperature, and can have the wrong sign where couplings compete.", "A coupling's neighbours are the number of such pairs that an atom of its first site has, on average.", "The remaining notes are on the crystal's structure and ground state.", "Without a U, r²SCAN can turn an insulating oxide or halide with moments into a metal.", "r²SCAN can give a metal moments that are too large, or that the real one lacks, and can choose the wrong order."], "caution": "Some of these results are doubtful; see the notes after them.", "structure": {"cell": {"a": 5.149, "b": 5.91, "c": 9.569}, "sites": [["Ag", "4e", 0, 0, 0.1896], ["Sc", "2c", 0, 0.5, 0], ["F", "4g", 0.1676, 0.1843, 0], ["F", "8h", 0.2309, 0.6268, 0.1505]], "relaxed_in": "r²SCAN", "starting_structure": "a calculated one from the Alexandria database"}, "values": {"curie_temperature_K": 18, "mean_field_temperature_K": 158, "curie_weiss_temperature_K": 158, "model_keeps_the_order": true, "magnon_bandwidth_meV": 336, "spin_wave_stiffness_meV_Å2": 78, "exchange_stiffness_pJ_per_m": 0.21, "mean_spins_with_what_they_induce_μB": {"Ag": 0.5}, "chief_couplings": [{"pair": "Ag–Ag", "distance_Å": 3.63, "neighbours": 1, "J_meV": 37.9}, {"pair": "Ag–Ag", "distance_Å": 4.09, "neighbours": 4, "J_meV": 0.9}, {"pair": "Ag–Ag", "distance_Å": 6.18, "neighbours": 4, "J_meV": -0.31}, {"pair": "Ag–Ag", "distance_Å": 6.18, "neighbours": 4, "J_meV": 0.11}]}, "ground_state": {"method": "r²SCAN", "program": "dft", "energy_above_hull_meV_per_atom": 69, "magnetic_order": "ferromagnetic", "kind_of_order_is_decided_in_this_method": false}, "notes_on_the_results": {"notes": ["An oxide or a halide without a gap is often a false metal, whose couplings can be far from the real crystal's.", "In this calculation it is a metal. Divalent silver is like divalent copper, for which KCuF₃ came out over four times too warm, and it has hardly been tested here.", "All of one atom's couplings add up to: Ag +40.9 meV. The model fades them out between 12 and 24 Å, and each sum is of the faded ones, though the chief couplings are given whole.", "In the model this order is stable against every small turn, so no spiral, canting or other order lies lower.", "Moments this small change their size as they turn, which the model leaves out, so the temperatures may be wrong by a factor of two or more.", "The magnons are from linear spin-wave theory without anisotropy. Their stiffness is the geometric mean of three principal values that run from 47 to 180 meV Å². The higher magnons would be broadened by the electrons' spin flips. The model holds these small moments at a fixed size, so its magnons may be far off.", "The response is on a k-mesh of 450 points, with a smearing of 0.1 eV. The DFT code warned that this smearing is too wide for a gap on that mesh, so the couplings may be far from those at 0 K.", "A metal's distant couplings converge slowly. In our test on 142 metals of up to 16 atoms, by the force theorem, a k-mesh 1.5 times as fine, with the couplings faded out by 36 Å, changed the mean-field temperature by a median 1%. It changed those stiffnesses and magnon speeds that we would give as values by a median 3%, and one in ten by over 14%, and it reversed the order's stability against small turns in 9 of the metals.", "The remaining notes are on the crystal's structure and ground state.", "The magnetic order is undecided, since the lowest states are too close to rank with confidence."]}, "run_times": {"this_property": ["r²SCAN single point (18 atoms, 48 k-points, spin-polarised, light settings): 15 s on 4 vCPUs (AMD EPYC).", "r²SCAN single point with exchange couplings (18 atoms, 450 k-points, spin-polarised): 14 min on 16 vCPUs (Intel Xeon).", "UppASD, classical Heisenberg Monte Carlo temperature scan with the model's ground state and spin waves (4 spins and 1,574 couplings per cell, supercells of some thousands of spins): 4.3 min on 2 vCPUs (AMD EPYC).", "Together these used 4.0 vCPU-hours."]}}